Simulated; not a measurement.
{"formula": "Eu2GeO4(CO3)", "space_group": "P-1", "property": "band gap", "method": {"name": "HSE06, without phonons or spin–orbit coupling", "program": "dft", "known_error": "We have no test on trivalent europium, whose empty 4f level may set the gap, and in our tests on three chalcogenides of divalent europium, whose gaps start from 4f levels, HSE06 was 1 to 1.5 eV narrower than the measured gap."}, "notes": ["The least direct gap is taken within one spin.", "HSE06's band edges were sought on its k-mesh, at points where the ground state's bands lie at or near their edges, and where its own levels pointed to a narrower gap. So a place that symmetry doesn't fix is usually taken from those bands, and is only rough.", "HSE06 with spin–orbit coupling isn't set up here for magnets.", "Spin–orbit coupling, which is left out, splits a partly filled f shell, and may change this gap markedly.", "Coordinates of k are in the reciprocal axes of the conventional cell.", "The remaining notes are on the crystal's structure and ground state.", "r²SCAN puts Eu's filled 4f levels too high, which narrows the gap of a compound of divalent Eu or closes it, and its volume can be 5% too small. It also binds trivalent Eu too weakly, by about 0.6 eV for each Eu atom beyond its usual error, in our test against measurement.", "r²SCAN can choose the wrong magnetic order, or give one to a crystal that really has none."], "caution": "The crystal's structure or ground state is in some doubt; see the notes after the results.", "values": {"band_gap_eV": 2.75, "gap_type": "indirect", "valence_top_at": "Γ", "conduction_bottom_at": "near k = (0.47, 0.32, −0.55)", "least_direct_gap_eV": 2.81, "least_direct_gap_at": "Γ", "band_gap_with_spin_orbit_eV": null}, "structure": {"cell": {"a": 6.675, "b": 6.78, "c": 6.877, "alpha": 97.43, "beta": 115.93, "gamma": 92.08}, "sites": [["Eu", "2i", 0.2431, 0.3277, 0.3163], ["Eu", "2i", 0.2522, 0.0873, 0.7996], ["Ge", "2i", 0.2379, 0.8401, 0.2577], ["C", "2i", 0.3027, 0.5918, 0.7709], ["O", "2i", 0.0317, 0.2514, 0.9431], ["O", "2i", 0.1602, 0.7185, 0.7571], ["O", "2i", 0.1628, 0.0251, 0.4168], ["O", "2i", 0.2302, 0.4102, 0.67], ["O", "2i", 0.3778, 0.6612, 0.4092], ["O", "2i", 0.3913, 0.9828, 0.1639], ["O", "2i", 0.4878, 0.3538, 0.1215]], "relaxed_in": "r²SCAN", "starting_structure": "a guess, made by putting other elements into another crystal's structure, and relaxing or resizing it with learned potentials"}, "ground_state": {"method": "r²SCAN", "program": "dft", "energy_above_hull_meV_per_atom": 0, "band_gap_eV": 0.26, "magnetic_order": "ferromagnetic"}, "notes_on_the_results": {"notes": ["Both edges belong to the majority spin.", "The remaining notes are on the crystal's structure and ground state.", "Its Eu has a moment of about 6 μB, which marks it as trivalent, or nearly so. The real trivalent ion has no moment in its ground state, since its orbital moment, which is left out here, cancels its spin. r²SCAN also puts its one empty majority-spin 4f level at or just above the Fermi level, which closes any real gap or makes it far too narrow."]}, "run_times": {"this_property": ["HSE06 single point with band energies (22 atoms, 3×3×3 k-mesh, bands at 9 k-points, spin-polarised): 2.5 min on 16 vCPUs (Intel Xeon)."]}}